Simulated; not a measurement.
{"formula": "SrAcCuO4", "space_group": "Cmcm", "property": "altermagnetism and spin splitting", "method": {"name": "r²SCAN", "program": "dft", "known_error": "Its classing of a given order agreed with a second analysis for all 137 antiferromagnets in our tests, so it is as sure as the calculated order and structure."}, "notes": ["These values belong to the calculated collinear order, which may well not be the real one, and another order would have others.", "In the calculated order, spins are opposed in all of the Cu–Cu pairs at 3.88 Å and in none at 5.48 Å. The real crystal's pattern can be another.", "The values leave out spin–orbit coupling.", "The remaining notes are on the crystal's structure and ground state.", "r²SCAN can choose the wrong magnetic order, or give one to a crystal that really has none."], "caution": "The crystal's structure or ground state is in some doubt; see the notes after the results.", "structure": {"cell": {"a": 5.475, "b": 12.783, "c": 5.487}, "sites": [["Sr", "4c", 0, 0.1096, 0.25], ["Cu", "4c", 0, 0.7512, 0.25], ["Ac", "4c", 0, 0.3871, 0.25], ["O", "4c", 0, 0.584, 0.25], ["O", "4c", 0, 0.9123, 0.25], ["O", "8d", 0.25, 0.25, 0]], "relaxed_in": "r²SCAN", "starting_structure": "a calculated one from the Alexandria database"}, "values": {"is_altermagnet": false, "largest_spin_moment_within_a_sphere_μB": 0.75}, "ground_state": {"method": "r²SCAN", "program": "dft", "energy_above_hull_meV_per_atom": 0, "magnetic_order": "antiferromagnetic"}, "notes_on_the_results": {"notes": ["It isn't an altermagnet, since an inversion takes one spin's atoms to the other's, which makes the two spins' bands the same at every k-point. None of the orders that were searched is one.", "The remaining notes are on the crystal's structure and ground state.", "Without a U, the gap in r²SCAN of a compound with moments on an open d shell can be several times too narrow."]}}